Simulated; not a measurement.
{"formula": "TaFe", "space_group": "Pm-3m", "property": "magnetocrystalline anisotropy and orbital moments", "method": {"name": "r²SCAN with spin–orbit coupling, by second variation with a local stand-in for r²SCAN's exchange–correlation kernel in the spins' response", "program": "dft", "known_error": "We haven't tested its orbital moments against measurements."}, "notes": ["Orbital moments are means over a site's atoms, within atomic spheres, in second variation, and positive where parallel to the atom's spin.", "The finest k-mesh has 1,372 points, with 30 empty bands and a smearing of 0.1 eV.", "The remaining notes are on the crystal's structure and ground state.", "r²SCAN puts the magnetic metals Cr, Fe and Co too low in energy beside many of their compounds, so one that has been made can seem unstable, most of all where that element is among its competing phases.", "r²SCAN can give a metal moments that are too large, or that the real one lacks, and can choose the wrong order."], "caution": "The crystal's structure or ground state is in some doubt; see the notes after the results.", "structure": {"cell": {"a": 3.062}, "sites": [["Ta", "1a", 0, 0, 0], ["Fe", "1b", 0.5, 0.5, 0.5]], "relaxed_in": "r²SCAN", "starting_structure": "a calculated one from the Open Quantum Materials Database"}, "values": {"anisotropy_constant_MJ_per_m3": null, "spin_magnetisation_T": 0.4, "orbital_moments_μB": {"spins along a": {"Ta": -0.01, "Fe": 0.044}}}, "ground_state": {"method": "r²SCAN", "program": "dft", "energy_above_hull_meV_per_atom": 43, "magnetic_order": "ferromagnetic"}, "notes_on_the_results": {"notes": ["Spin–orbit coupling is added to the collinear state by second variation. In r²SCAN the spin moments within atomic spheres are Ta −0.31, Fe 1.59 μB.", "The crystal and its order are cubic, so to second order in the coupling no direction is favoured. The fourth-order constant that is left isn't calculated. In a metal it is usually some hundredths of a MJ/m³, but can be much more where an atom has a large orbital moment.", "The remaining notes are on the crystal's structure and ground state.", "Another structure of this formula, one from the Materials Project in space group R-3m, lies 42 meV per atom below the crystal."]}, "run_times": {"this_property": ["r²SCAN single point with force-theorem magnetic anisotropy (2 atoms, 1,372 k-points, spin-polarised): 15 s on 4 vCPUs (Intel Xeon)."]}}